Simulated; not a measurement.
{"formula": "MgCd4Te5", "space_group": "R3m", "property": "point defect", "of": {"defect": "Cd on Mg's site"}, "method": {"name": "DD-RSH-CAM supercell at one k-point, with the atoms held where r²SCAN+rVV10 left them after a search in PBEsol, and corrected for its size", "program": "VASP 6.6.1, with our DFT code for the band gap and the permittivities, and pydefect 0.10.1 for the correction", "known_error": "This sort of defect wasn't checked systematically, but donors' levels deeper than 0.1 eV were 0.4 eV from measured ones on average, and anion vacancies' 0.2 eV."}, "notes": ["Charges from +2 to −2 were calculated, in a supercell of 70 atoms whose images lie 12.2 Å apart. There, at one mean-value k-point, away from Γ, VASP relaxed 16 defect structures with PBEsol, and then, with r²SCAN+rVV10, the best at each charge that the defect held. A relaxation stops, often at its first step in the second functional, once it is predicted to gain under 4 meV more in the first or 8 meV in the second, and that gain is counted. One that runs out of steps may have up to 50 meV left. The size correction (after Kumagai and Oba) uses a static permittivity of 9.6 to 9.8 by axis.", "An electron that might trap itself beside it wasn't sought. Only the nearest neighbours are listed, so longer bonds may be left out.", "The remaining notes are on the crystal's structure and ground state.", "The gap in r²SCAN+rVV10 is typically 20 to 30% too narrow, by our tests.", "With spin–orbit coupling a gap in r²SCAN+rVV10 is usually too narrow, so it needn't be nearer the real one than the gap without."], "values": {"host_band_gap_eV": 2.23, "stable_charges": [0], "transition_levels": []}, "structure": {"cell": {"a": 4.601, "c": 56.287}, "sites": [["Mg", "3a", 0, 0, 0], ["Cd", "3a", 0, 0, 0.1998], ["Cd", "3a", 0, 0, 0.3991], ["Cd", "3a", 0, 0, 0.6001], ["Cd", "3a", 0, 0, 0.7995], ["Te", "3a", 0, 0, 0.1496], ["Te", "3a", 0, 0, 0.3488], ["Te", "3a", 0, 0, 0.5499], ["Te", "3a", 0, 0, 0.7493], ["Te", "3a", 0, 0, 0.9504]], "relaxed_in": "r²SCAN+rVV10", "starting_structure": "a calculated one from the Alexandria database"}, "ground_state": {"method": "r²SCAN+rVV10", "program": "our DFT code", "energy_above_hull_meV_per_atom": 1, "magnetic_order": "none"}, "notes_on_the_results": {"notes": ["VASP then ran DD-RSH-CAM on two of the defect's structures and on the perfect cell, with the atoms held. Those are the states that were stable in r²SCAN or might become so, and the hybrid hasn't tested any other charge. The valence-band top is the perfect cell's highest level, moved by r²SCAN's step from its k-point to the true top, and the gap of 2.2 eV is DD-RSH-CAM's by our DFT code. These values leave out spin–orbit coupling, which narrows the ground state's gap by 0.26 eV. DD-RSH-CAM's share of exact exchange falls from 100% at short range to 14% at long range, which is the inverse of the crystal's electronic permittivity, and is half way between at 0.4 Å.", "The defect is neutral at every Fermi level, with no level found in the gap. No positive state was found to be stable in the gap (though the crossing (+2/0) lies only 0.20 eV inside the valence band). No negative state was found to be stable in the gap.", "Counting from the valence-band top, the study from r²SCAN+rVV10's energies, in HSE06's gap of 1.8 eV, has no level in the gap.", "At a charge of 0, it has 4 Te at 2.81 Å, where Mg had 4 Te at 2.79 Å."]}, "run_times": {"this_property": ["Our DFT code, r²SCAN DFPT permittivity and Born charges with their ground state (10 atoms, 100 k-points, further k-points of its own for the field's response): 88 s on 16 vCPUs (AMD EPYC).", "Our DFT code, RPA@r²SCAN dielectric matrix at one q-point with its ground state (10 atoms, 4 k-points, 1,435 empty bands, 150 eV screening cutoff): 39 s on 16 vCPUs (AMD EPYC).", "Our DFT code, DD-RSH-CAM single point (10 atoms, 49 k-points): 1.8 min on 16 vCPUs (AMD EPYC).", "Our DFT code, r²SCAN single point, 2 runs (10 atoms): 10 s (25 k-points) and 19 s (128 k-points) on 4 vCPUs (AMD EPYC).", "Our DFT code, r²SCAN single point with band energies, 3 runs (10 atoms): from 15 s (25 k-points, bands at 7 k-points) to 30 s (64 k-points, bands at 4 k-points) on 4 vCPUs, summing to 71 s.", "Our DFT code, HSE06 single point (10 atoms, 49 k-points): 62 s on 16 vCPUs (AMD EPYC).", "Our DFT code, r²SCAN DFPT Γ-point phonons, permittivity and Born charges with their ground state (10 atoms, 100 k-points, further k-points of its own for the field's response): 2.1 min on 16 vCPUs (AMD EPYC).", "pydefect, finite-size charge corrections, 15 runs: 2 to 4 s each on 4 vCPUs (AMD EPYC), summing to 44 s.", "Its runs, timed or not, include those on the perfect crystal, and the semilocal search for the defect's structures."]}}